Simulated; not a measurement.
{"formula": "Pa2AmO6", "space_group": "P-3m1", "property": "altermagnetism and spin splitting", "method": {"name": "r²SCAN", "program": "dft", "known_error": "Its classing of a given order agreed with a second analysis for all 137 antiferromagnets in our tests, so it is as sure as the calculated order and structure."}, "notes": ["These values belong to the calculated collinear order, which may well not be the real one, and another order would have others.", "The values leave out spin–orbit coupling.", "The remaining notes are on the crystal's structure and ground state.", "Nearly all the compounds of Am from which the hull is built are copies of like elements' compounds, so a missing competing phase is likelier than usual.", "Few compounds of Pa have been made, so a missing competing phase is likelier than usual.", "A partly filled 5f shell has several states in r²SCAN, and a calculation can end in one that is up to 0.1 eV per atom above the lowest, with another gap and another ranking of the magnetic orders. In our tests against measurement, r²SCAN bound trivalent americium too weakly, by about 0.8 eV for each Am atom, and tetravalent by 0.4. So it can make americium divalent where it really isn't.", "The moments on americium are the spins alone, without the orbital moment. In trivalent americium, the usual kind, the orbital moment cancels the spin, so americium may really have no moment.", "r²SCAN can give a metal moments that are too large, or that the real one lacks, and can choose the wrong order."], "caution": "The crystal's structure or ground state is in some doubt; see the notes after the results.", "values": {"is_altermagnet": false, "largest_spin_moment_within_a_sphere_μB": 5.66}, "structure": {"cell": {"a": 3.897, "c": 9.343}, "sites": [["Pa", "2d", "1/3", "2/3", 0.3316], ["Am", "1a", 0, 0, 0], ["O", "2c", 0, 0, 0.2693], ["O", "2d", "1/3", "2/3", 0.1028], ["O", "2d", "1/3", "2/3", 0.5823]], "relaxed_in": "r²SCAN", "starting_structure": "a guess, made by putting other elements into another crystal's structure, with its cell estimated from like compounds, by learned potentials and a fit to DFT's volumes"}, "ground_state": {"method": "r²SCAN", "program": "dft", "energy_above_hull_meV_per_atom": 6, "magnetic_order": "antiferromagnetic"}, "notes_on_the_results": {"notes": ["In the calculated order, spins are opposed in 2/3 of the Am–Am pairs at 3.90 Å. The real crystal's pattern can be another.", "It isn't an altermagnet, since a translation takes one spin's atoms to the other's, which makes the two spins' bands the same at every k-point. None of the orders that were searched is one.", "The remaining notes are on the crystal's structure and ground state.", "r²SCAN puts the filled 5f levels of protactinium and americium too high and the empty ones too low, which can close a gap. Such salts are usually insulators, so the real crystal may well have a gap.", "Spin–orbit coupling takes the ground state's density of states at the Fermi level from 0.50 to 0.82 per eV per atom. So large a change may come from a sharp peak, and is then unreliable."]}}